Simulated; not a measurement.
{"material": "amorphous SiO₂/largely crystalline HfO₂ with an oxide layer of 50% Cs and 50% Sc", "family": "dipole layers between amorphous silica and largely crystalline hafnia", "design": {"dopant": "Cs", "codopant": "Sc", "share": 50}, "added_cations_1e14_per_cm2": {"Cs": 3.63, "Sc": 3.63}, "method": "Learned potentials made this structure. NEP89 quenched the two films, and PET-MAD relaxed them, and then, with every mass set to 25 u, melted the middle of the stack at 5000 K, held it at 3200 K for 4.5 ps, cooled it to 1400 K in 9 ps and then to 100 K, and relaxed it. r²SCAN at 500 eV (PAW, Γ point, dipole correction) then relaxed it for up to 12 steps, towards 0.12 eV/Å. Atoms tagged 0 stayed where the potentials put them, and those tagged 2 moved as one body. The undoped stacks' and crystalline oxides' values were calculated beforehand in the DFT code, with the same PAW files. A threshold shift is the vacuum step of a blank, which is the same stack with a layer of HfO₂, less this stack's.", "check_against_measurements": "This method missed its check: for six elements, differences between mean shifts were 0.32 V off, where 0.25 was allowed and predicting no change gives 0.44. That supports a large change's direction, and not its size. The other quantities are unchecked. No measured shift was compared for Cs. Measured with Sc alone, in other stacks: −0.05 V for a whole film of its oxide, with fixed charge taken out (Adachi et al., ECS Transactions 11(4), 157, 2007).", "limits": "There is no silicon channel, gate metal or fixed charge, and the layer was put at the interface by hand. The potentials have no explicit long-range electrostatics. PET-MAD's energies favour large dipoles more than r²SCAN's do, so it probably exaggerates differences between layers. The slab's free faces can set its gap. The melt's height is fixed by an assumed volume for each oxide, which the added thickness mostly repeats.", "note": "This is one small glass. Its step scatters from glass to glass by 0.6 to 1.2 V, depending on the layer, so only the mean of many is a prediction. A state's shares are as the DFT code divides it among the atoms, and another division would give other shares.", "zero_of_the_shifts": "The blank only adds HfO₂ to HfO₂, which should shift nothing, yet its vacuum step lies 0.26 ± 0.05 V from that of the stack with no layer, for an unknown cause. So the zero of these shifts is unsure by about that much, and those from the blank were mostly more negative than the measured ones.", "threshold_shift_of_all_cells_V": {"mean": -1.004, "standard_error": 0.094, "cells": 127, "mean_from_the_stack_with_no_layer": -0.738}, "r2SCAN": {"vacuum_step_hafnia_less_silica_eV": -0.213, "slab_gap_eV": 4.008, "highest_filled_state_shares": {"O": 0.94, "Si": 0.0, "Hf": 0.05, "Sc": 0.0, "Cs": 0.0}, "lowest_empty_state_shares": {"O": 0.68, "Si": 0.23, "Hf": 0.03, "Sc": 0.02, "Cs": 0.04}, "threshold_shift_V": -1.169, "largest_force_left_eV_per_angstrom": 0.071, "dopants": {"Cs": {"effective_coordination_number": 6.68, "oxygen_bond_angstrom": 3.131, "share_of_its_oxygens_on_Si": 0.71, "share_of_its_oxygens_on_Hf": 0.25}, "Sc": {"effective_coordination_number": 4.48, "oxygen_bond_angstrom": 2.028, "share_of_its_oxygens_on_Si": 0.38, "share_of_its_oxygens_on_Hf": 0.56}}, "Si_O_Si_bridges": 45, "oxygens_on_one_Si": 6, "O_O_bonds": 0}, "structure_from_the_learned_potentials": {"cell_angstrom": [10.5, 10.5, 30.0], "elements": "O O O O O O O O Si O Si O O O Si O Si O O Si O Si O O Si Si Si O O O Si O O O Si O Si O O O Si O O O O O O O O Si Si Si Si O Si O O O O Si O O Si O Si O Si O O O Si Si Hf O O Hf Hf O O O O Hf O O O O O Hf O Hf O O O O Hf O O Hf O Hf O Hf O O O O O O Hf O O O O Hf Hf Hf O Hf O O Hf O O O Hf O Hf O O O Hf Hf O O Hf O Hf O O O Hf O Hf O Sc Sc O O O O Cs Cs Cs Sc O Sc O O Cs O", "tags": "0010101011011011001010000001111001010101011010001010001011110011101010112121222212122121111211212112121222112222121121221121221221221121111212111111111111111111", "positions_angstrom": [[5.346, 7.885, 5.81], [6.791, 5.822, 6.211], [9.028, 10.07, 10.286], [0.037, 2.566, 7.026], [7.057, 6.608, 12.226], [3.437, 4.273, 8.445], [8.69, 4.319, 12.267], [1.665, 0.792, 6.058], [3.921, 9.111, 11.493], [2.208, 0.929, 13.436], [1.586, 2.216, 6.82], [7.265, 4.896, 10.265], [2.613, 8.93, 12.41], [2.336, 8.826, 7.556], [7.897, 0.722, 9.864], [1.831, 3.41, 10.332], [7.77, 0.373, 6.658], [4.191, 5.452, 6.186], [5.23, 1.708, 12.408], [1.474, 7.513, 8.033], [4.195, 2.596, 14.62], [8.383, 5.905, 6.48], [7.542, 0.557, 8.254], [5.347, 9.317, 8.006], [9.937, 8.491, 6.27], [5.214, 8.133, 9.121], [2.143, 9.734, 6.195], [2.38, 3.542, 12.927], [5.284, 8.627, 12.309], [3.941, 8.166, 10.133], [1.624, 9.9, 13.348], [5.153, 6.782, 8.206], [8.458, 3.424, 8.345], [1.744, 2.78, 15.378], [2.932, 2.97, 9.26], [3.897, 0.078, 10.88], [5.375, 6.476, 6.608], [8.01, 8.96, 12.298], [8.534, 5.994, 8.105], [0.123, 9.803, 12.554], [9.028, 3.075, 6.847], [8.507, 2.075, 10.587], [9.927, 5.166, 9.941], [8.937, 9.77, 6.359], [1.033, 5.42, 11.784], [9.098, 7.178, 5.733], [3.725, 9.862, 5.754], [1.899, 6.135, 7.253], [6.378, 0.57, 10.4], [8.52, 4.809, 9.215], [6.738, 8.113, 11.728], [2.922, 4.879, 7.014], [5.168, 9.394, 6.378], [10.449, 7.977, 7.724], [9.482, 9.153, 11.566], [0.84, 8.941, 5.491], [6.53, 8.105, 10.099], [0.049, 2.733, 12.13], [9.982, 7.625, 11.186], [2.693, 2.391, 14.114], [6.382, 10.398, 5.945], [2.355, 1.893, 8.206], [0.316, 6.349, 10.61], [4.291, 2.417, 9.974], [8.908, 2.668, 12.092], [8.192, 1.866, 6.15], [5.0, 1.27, 10.935], [2.261, 3.598, 6.222], [1.433, 7.008, 9.601], [8.988, 4.465, 5.995], [1.243, 3.752, 11.803], [7.268, 5.011, 11.938], [3.716, 2.427, 24.084], [7.106, 4.997, 18.582], [2.427, 4.18, 24.454], [5.084, 7.784, 18.377], [1.05, 4.178, 22.984], [10.428, 9.429, 22.688], [7.708, 5.922, 22.494], [7.702, 9.424, 22.493], [6.859, 2.34, 15.825], [3.712, 9.427, 24.085], [6.911, 7.644, 20.693], [5.181, 5.928, 22.686], [4.866, 7.677, 24.505], [9.024, 3.944, 20.554], [2.454, 9.427, 22.502], [5.217, 4.136, 19.248], [9.152, 6.517, 19.251], [8.27, 6.381, 17.372], [8.94, 1.902, 18.414], [7.672, 7.676, 24.446], [6.498, 0.705, 20.813], [3.744, 8.245, 17.105], [1.049, 7.68, 22.986], [9.951, 7.455, 16.966], [2.421, 0.677, 24.456], [2.582, 9.431, 20.459], [1.257, 7.691, 20.844], [3.718, 5.927, 24.082], [1.256, 0.657, 20.808], [6.301, 4.178, 22.979], [3.819, 4.245, 20.662], [10.113, 7.68, 24.509], [4.868, 4.177, 24.507], [2.424, 7.68, 24.457], [4.414, 5.855, 18.687], [1.6, 6.189, 18.684], [8.961, 9.427, 24.077], [2.458, 5.931, 22.501], [10.43, 2.429, 22.688], [5.177, 9.429, 22.689], [3.653, 0.545, 17.176], [8.963, 2.428, 24.078], [5.002, 0.875, 18.663], [10.46, 0.657, 19.046], [4.864, 0.678, 24.509], [2.451, 2.643, 20.38], [7.671, 0.68, 24.442], [10.111, 0.678, 24.506], [0.257, 7.646, 18.799], [6.087, 9.628, 18.773], [7.674, 4.18, 24.455], [9.31, 9.276, 19.108], [6.294, 0.679, 22.977], [7.705, 2.436, 22.494], [7.65, 9.533, 20.306], [10.433, 5.93, 22.693], [10.115, 4.176, 24.508], [3.793, 2.765, 18.591], [1.048, 0.678, 22.984], [8.962, 5.926, 24.08], [6.572, 7.314, 17.081], [1.523, 9.308, 18.731], [6.297, 7.679, 22.976], [3.833, 7.896, 20.14], [2.678, 5.984, 20.299], [3.75, 0.587, 20.14], [1.386, 4.272, 20.887], [2.456, 2.425, 22.502], [7.948, 5.538, 20.468], [5.178, 2.429, 22.688], [7.94, 2.285, 20.332], [6.44, 4.119, 20.887], [6.164, 2.531, 13.923], [2.295, 9.583, 16.707], [6.39, 2.418, 18.757], [9.054, 0.684, 20.661], [6.165, 4.313, 12.851], [1.584, 9.262, 14.816], [4.702, 5.688, 15.324], [8.886, 10.348, 15.395], [4.098, 5.431, 11.19], [7.82, 3.154, 17.206], [8.115, 1.914, 13.229], [2.201, 2.057, 17.164], [0.849, 0.549, 17.093], [1.181, 2.367, 18.871], [0.536, 5.578, 14.934], [8.573, 4.801, 16.311]]}, "structure_after_r2SCAN": {"cell_angstrom": [10.5, 10.5, 30.0], "elements": "O O O O O O O O Si O Si O O O Si O Si O O Si O Si O O Si Si Si O O O Si O O O Si O Si O O O Si O O O O O O O O Si Si Si Si O Si O O O O Si O O Si O Si O Si O O O Si Si Hf O O Hf Hf O O O O Hf O O O O O Hf O Hf O O O O Hf O O Hf O Hf O Hf O O O O O O Hf O O O O Hf Hf Hf O Hf O O Hf O O O Hf O Hf O O O Hf Hf O O Hf O Hf O O O Hf O Hf O Sc Sc O O O O Cs Cs Cs Sc O Sc O O Cs O", "tags": "0010101011011011001010000001111001010101011010001010001011110011101010112121222212122121111211212112121222112222121121221121221221221121111212111111111111111111", "positions_angstrom": [[5.346, 7.885, 5.81], [6.791, 5.822, 6.211], [8.902, 10.036, 10.237], [0.037, 2.566, 7.026], [6.878, 6.547, 12.225], [3.437, 4.273, 8.445], [8.557, 4.322, 12.255], [1.665, 0.792, 6.058], [3.838, 9.104, 11.435], [2.11, 0.829, 13.398], [1.586, 2.216, 6.82], [7.232, 4.92, 10.203], [2.533, 8.891, 12.344], [2.336, 8.826, 7.556], [7.811, 0.718, 9.861], [1.795, 3.411, 10.307], [7.77, 0.373, 6.658], [4.191, 5.452, 6.186], [5.067, 1.438, 12.464], [1.474, 7.513, 8.033], [3.983, 2.645, 14.596], [8.383, 5.905, 6.48], [7.542, 0.557, 8.254], [5.347, 9.317, 8.006], [9.937, 8.491, 6.27], [5.214, 8.133, 9.121], [2.143, 9.734, 6.195], [2.23, 3.476, 12.922], [5.209, 8.654, 12.262], [3.914, 8.137, 10.09], [1.469, 9.834, 13.24], [5.153, 6.782, 8.206], [8.458, 3.424, 8.345], [1.439, 2.582, 15.29], [2.932, 2.97, 9.26], [3.784, 0.041, 10.743], [5.375, 6.476, 6.608], [7.948, 8.878, 12.265], [8.534, 5.994, 8.105], [0.042, 9.825, 12.362], [9.028, 3.075, 6.847], [8.4, 2.069, 10.578], [9.934, 5.124, 9.923], [8.937, 9.77, 6.359], [0.978, 5.416, 11.784], [9.098, 7.178, 5.733], [3.725, 9.862, 5.754], [1.899, 6.135, 7.253], [6.285, 0.574, 10.364], [8.52, 4.809, 9.215], [6.648, 8.066, 11.721], [2.922, 4.879, 7.014], [5.168, 9.394, 6.378], [10.449, 7.977, 7.724], [9.387, 9.11, 11.484], [0.84, 8.941, 5.491], [6.518, 8.089, 10.09], [-0.075, 2.753, 12.063], [9.888, 7.586, 11.104], [2.508, 2.302, 14.099], [6.382, 10.398, 5.945], [2.355, 1.893, 8.206], [0.285, 6.335, 10.594], [4.262, 2.437, 10.028], [8.786, 2.666, 12.08], [8.192, 1.866, 6.15], [4.899, 1.21, 10.932], [2.261, 3.598, 6.222], [1.414, 6.998, 9.598], [8.988, 4.465, 5.995], [1.151, 3.738, 11.765], [7.125, 4.962, 11.867], [2.606, 2.034, 23.887], [6.071, 4.636, 18.405], [1.317, 3.787, 24.257], [4.135, 7.365, 18.32], [-0.06, 3.785, 22.787], [9.318, 9.036, 22.491], [6.598, 5.529, 22.296], [6.592, 9.03, 22.296], [6.412, 1.649, 15.623], [2.602, 9.034, 23.888], [5.832, 7.245, 20.438], [4.071, 5.534, 22.489], [3.756, 7.284, 24.308], [7.974, 3.586, 20.412], [1.344, 9.034, 22.304], [4.185, 3.76, 19.068], [8.115, 6.131, 19.047], [7.223, 5.956, 17.159], [8.008, 1.573, 18.302], [6.562, 7.282, 24.249], [5.418, 0.345, 20.575], [2.796, 7.841, 17.059], [-0.061, 7.286, 22.789], [8.915, 7.022, 16.739], [1.311, 0.284, 24.259], [1.51, 9.017, 20.28], [0.168, 7.293, 20.638], [2.608, 5.534, 23.885], [0.173, 0.244, 20.614], [5.191, 3.785, 22.782], [2.77, 3.871, 20.483], [9.003, 7.286, 24.312], [3.758, 3.784, 24.31], [1.314, 7.287, 24.26], [3.373, 5.465, 18.533], [0.556, 5.792, 18.472], [7.851, 9.034, 23.88], [1.348, 5.538, 22.304], [9.32, 2.036, 22.491], [4.067, 9.036, 22.492], [2.768, 0.154, 17.104], [7.853, 2.035, 23.881], [4.059, 0.477, 18.66], [9.477, 0.268, 18.858], [3.754, 0.285, 24.312], [1.425, 2.265, 20.221], [6.561, 0.286, 24.245], [9.001, 0.285, 24.309], [-0.792, 7.252, 18.573], [5.112, 9.227, 18.616], [6.564, 3.787, 24.258], [8.282, 8.896, 18.906], [5.184, 0.286, 22.78], [6.594, 2.043, 22.297], [6.633, 9.149, 20.103], [9.323, 5.537, 22.496], [9.005, 3.783, 24.311], [2.82, 2.327, 18.5], [-0.063, 0.285, 22.787], [7.852, 5.533, 23.883], [5.552, 6.926, 16.924], [0.478, 8.922, 18.535], [5.187, 7.286, 22.779], [2.78, 7.497, 20.011], [1.608, 5.59, 20.106], [2.695, 0.16, 20.036], [0.32, 3.878, 20.686], [1.346, 2.032, 22.305], [6.896, 5.173, 20.273], [4.068, 2.036, 22.491], [6.931, 1.92, 20.17], [5.387, 3.737, 20.694], [5.941, 2.444, 13.874], [1.452, 9.235, 16.606], [5.414, 2.05, 18.544], [7.994, 0.286, 20.483], [5.983, 4.162, 12.613], [1.219, 9.089, 14.622], [3.625, 5.772, 15.012], [8.128, 9.886, 15.19], [3.967, 5.465, 11.185], [6.88, 2.704, 17.071], [7.997, 1.935, 13.225], [1.339, 1.662, 17.049], [-0.052, 0.207, 16.884], [0.208, 1.971, 18.692], [-0.357, 4.941, 14.972], [7.45, 4.379, 16.058]]}, "run_times": ["melt and quench of 2 cells with the learned potential PET-MAD, 64 runs (160 atoms): 2,066 to 4,854 s each on 4 vCPUs (AMD EPYC, Intel Xeon).", "r²SCAN relaxation, 127 runs (160 atoms): 124 to 1,353 s each on 16 vCPUs (AMD EPYC, Intel Xeon).", "HSE06 single point, 4 runs (160 atoms): 469 to 1,361 s each on 16 vCPUs (AMD EPYC, Intel Xeon)."]}